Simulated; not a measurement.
{"formula": "Ag2CoI4", "space_group": "I-42m", "property": "magnetic ground state among collinear orders", "method": {"name": "r²SCAN+U+rVV10 (U = 2.3 eV on Co)", "program": "dft", "known_error": "On oxides and halides with a U in our tests, it told rightly whether a magnet has a net moment or is an antiferromagnet in 158 of 184, missed measured ordered moments by 0.3 μB on average, and gave an order to 10 of 11 that really have none. Its competing phases and elements may have used any of our builds. Put on one zero, their energies agreed within 0.13 meV per atom in nine of ten, but about one magnetic run in fifty ended in another state."}, "notes": ["The moments are spins alone, and a site's is that within a sphere whose radius is about 0.4 of its atom's shortest bond.", "The values with spin–orbit coupling rest on a further run, with no atom moved and the spins started along c. All the others leave it out.", "In our tests on five chlorides and bromides, the gap in r²SCAN with a U was up to 1.5 eV too narrow.", "With spin–orbit coupling a gap in r²SCAN+U+rVV10 is usually too narrow, so it needn't be nearer the real one than the gap without."], "caution": "Some of these results are doubtful; see the notes after them.", "values": {"magnetic_order": "antiferromagnetic", "kind_of_order_is_decided_in_this_method": true, "net_moment_μB_per_formula_unit": 0.0, "site_moments_μB": {"Co": [2.58, -2.58], "I": [0.03, -0.03]}, "with_spin_orbit": {"sizes_of_spin_moments_μB": {"Co": 2.58}}, "without_it_on_the_same_k_points": {"sizes_of_spin_moments_μB": {"Co": 2.58}}, "list_of_orders": [{"order": "the ground state's order (spins opposed in none of the Co–Co pairs at 6.39 Å and all at 7.52 Å)", "energy_meV_per_magnetic_atom": -2.1}, {"order": "spins opposed in half of the Co–Co pairs at 6.39 Å and half at 7.52 Å", "energy_meV_per_magnetic_atom": -2.1}, {"order": "spins opposed in all of the Co–Co pairs at 6.39 Å and half at 7.52 Å", "energy_meV_per_magnetic_atom": -0.8}, {"order": "parallel spins", "energy_meV_per_magnetic_atom": 0}]}, "structure": {"cell": {"a": 6.392, "c": 12.023}, "sites": [["Ag", "4d", 0, 0.5, 0.25], ["Co", "2a", 0, 0, 0], ["I", "8i", 0.2494, 0.2494, 0.1105]], "relaxed_in": "r²SCAN+U+rVV10 (U = 2.3 eV on Co)", "starting_structure": "a calculated one, made by putting other elements into a structure from the Materials Project or the Crystallography Open Database and relaxing it with the learned potential PET-OMat"}, "ground_state": {"method": "r²SCAN+U+rVV10", "program": "dft", "energy_above_hull_meV_per_atom": 10}, "notes_on_the_results": {"notes": ["By their coarse meshes of k-points, the list's energies can be several meV off.", "Spins are parallel out to 6.39 Å, and opposed in all of the Co–Co pairs at 7.52 Å and in none at 9.04 Å. The spins form alternating (001) layers, 6.0 Å apart. With its spins parallel, the net moment is 3.00 μB per formula unit, which counts the spin outside the spheres too.", "This is the lowest state found from five collinear starts. The list's distances and energies, per Co, are from rougher runs with fewer k-points, on the structure relaxed from parallel spins. With the full k-points, and relaxed only where that promised a gain, this state lies 1.9 meV per Co below parallel spins. Relaxing this order promised next to no gain, so its structure is the one to which the parallel start relaxed. The list leaves out the state without moments, which lies at +3014.", "The electrons with a U may settle in several states, and this is the lowest that a search found in this cell."]}}